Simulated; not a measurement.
{"formula": "HfNbFeSi2", "space_group": "C2/m", "property": "electric field gradients and quadrupole couplings", "method": {"name": "r²SCAN", "program": "dft", "known_error": "In our tests on 74 crystals, none a known magnet or with a U, 83 quadrupole couplings lay typically 10% from the measured ones, but small ones can be far off, and in four salts with nearly degenerate d orbitals Fe's Mössbauer splittings were mostly 1.6 to 3 times too large."}, "notes": ["The gradients are for atoms at rest. Vzz is the tensor's principal value of largest size. A coupling is the size of eQVzz/h, for the isotope's tabulated quadrupole moment Q (Stone, IAEA, INDC(NDS)-0833, 2021). A site's number counts its element's sites in the structure's order.", "Spin–orbit coupling is left out, which can move the gradients at and beside Hf. In our tests it moved some heavy elements' by next to nothing, and Bi's in Bi₂Se₃ by over half.", "The gradients are those of the magnetic state, whose order, uneven filling of the orbitals or slight distortion can give a site a gradient or an asymmetry that the structure's symmetry forbids. Where it makes a site's atoms differ, the largest is given. An NQR line leaves out the hyperfine field of that order, which would split it.", "The remaining notes are on the crystal's structure and ground state.", "r²SCAN puts the magnetic metals Cr, Fe and Co too low in energy beside many of their compounds, so one that has been made can seem unstable, most of all where that element is among its competing phases.", "r²SCAN can give a metal moments that are too large, or that the real one lacks, and can choose the wrong order."], "caution": "Some of these results are doubtful; see the notes after them.", "structure": {"cell": {"a": 9.553, "b": 3.873, "c": 9.234, "beta": 118.99}, "sites": [["Hf", "4i", 0.0022, 0, 0.1766], ["Nb", "4i", 0.1859, 0, 0.5946], ["Fe", "4i", 0.2787, 0, 0.1293], ["Si", "4i", 0.3514, 0, 0.9236], ["Si", "4i", 0.4836, 0, 0.6196]], "relaxed_in": "r²SCAN", "starting_structure": "a calculated one from the Open Quantum Materials Database"}, "values": {"sites": {"Hf": {"Vzz_1e21_V_per_m2": -8.73, "asymmetry": 0.78, "isotope": "177Hf", "quadrupole_coupling_size_MHz": 711, "highest_NQR_line_MHz": 143}, "Nb": {"Vzz_1e21_V_per_m2": 6.03, "asymmetry": 0.84, "Vzz_axis": "along b", "isotope": "93Nb", "quadrupole_coupling_size_MHz": 46.7, "highest_NQR_line_MHz": 7.31}, "Fe": {"Vzz_1e21_V_per_m2": 4.71, "asymmetry": 0.17}, "Si1": {"Vzz_1e21_V_per_m2": -2.6, "asymmetry": 0.88}, "Si2": {"Vzz_1e21_V_per_m2": 2.16, "asymmetry": 0.6}}}, "ground_state": {"method": "r²SCAN", "program": "dft", "energy_above_hull_meV_per_atom": 60, "magnetic_order": "antiferromagnetic"}, "notes_on_the_results": {"notes": ["By Löwdin's projections, Nb's d orbitals hold 4.38 electrons, and dxy + dx²−y² − (dxz + dyz)/2 − dz² is +0.11, with z along the axis of Vzz. These counts move charge from anions to cations, so they compare only between sites with like neighbours, and to about 0.03 electron. A positive imbalance makes Vzz more positive, but uneven p orbitals, which aren't counted, often outweigh it.", "At Hf, Fe, Si1 and Si2, a coarser mesh of k-points may change the gradient by up to a quarter, or by 0.04 × 10²¹ V/m² where it is small.", "Where the asymmetry is near 1, Vzz's sign and axis say little.", "The remaining notes are on the crystal's structure and ground state.", "In its magnetic order, a distortion shifts atoms by up to 0.01 Å, which is averaged out in the structure that is given."]}, "run_times": {"this_property": ["r²SCAN single point with electric field gradients, 2 runs (20 atoms, spin-polarised): 3.0 min (350 k-points) and 5.5 min (704 k-points) on 16 vCPUs (AMD EPYC).", "r²SCAN single point (20 atoms, 350 k-points, spin-polarised): 4.0 min on 16 vCPUs (AMD EPYC).", "Together these used 3.3 vCPU-hours."]}}